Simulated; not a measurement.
{"material": "amorphous Pb₅₀Bi₃₀Ba₂₀ oxide", "nominal_atomic_percent": {"Ba": 9.3, "Bi": 13.95, "O": 53.49, "Pb": 23.26}, "how_its_cells_were_made": "The learned potential PET-MAD-S 1.6 cooled 6 melts of about 100 atoms (starting temperature 4200 to 4400 K) at 92 to 98 K/ps, with its pressure corrected to DFT's, to 45% of their starting temperature, and then to 300 K in a few ps. VASP, in r²SCAN+rVV10 without spin, then relaxed each glass's atoms and volume at 0 K. Springs kept the hot anions from pairing. So fast a quench leaves more disorder than a real glass has, and the composition may really crystallise or unmix.", "cell": "Number 2 of 6. One cell's values scatter about the glass's.", "atoms_in_the_cell": {"Ba": 9, "Bi": 14, "O": 53, "Pb": 23}, "structure": {"method": "A learned potential's quench, last relaxed in r²SCAN+rVV10 by our DFT code.", "cubic_cell_side_angstrom": 12.804, "positions_angstrom": {"Ba": [[6.0, 7.36, 1.72], [2.81, 2.77, 6.36], [1.78, 8.42, 8.62], [11.77, 5.02, 0.34], [4.22, 6.39, 4.95], [10.95, 0.81, 1.35], [0.42, 12.69, 6.89], [6.56, 10.83, 10.21], [5.65, 5.15, 10.31]], "Bi": [[1.92, 4.96, 10.19], [11.95, 8.95, 11.42], [1.45, 12.15, 10.68], [2.11, 9.72, 5.38], [4.02, 8.35, 11.4], [0.42, 3.36, 3.25], [8.21, 3.88, 1.33], [10.32, 1.71, 4.93], [9.63, 5.26, 4.2], [0.68, 6.66, 3.96], [6.36, 4.02, 6.94], [10.47, 8.4, 2.05], [7.99, 1.1, 8.49], [11.19, 11.1, 4.53]], "O": [[3.54, 8.3, 6.6], [9.41, 0.52, 3.48], [2.34, 2.59, 3.49], [5.86, 8.39, 4.09], [1.12, 5.65, 8.38], [2.76, 0.29, 5.46], [0.46, 0.16, 12.37], [7.3, 1.98, 1.55], [2.1, 10.73, 7.26], [6.1, 0.4, 9.05], [1.57, 5.18, 5.22], [7.25, 3.53, 11.95], [5.81, 7.43, 11.8], [1.07, 5.51, 2.13], [8.81, 12.66, 12.71], [3.32, 6.74, 10.3], [6.11, 6.07, 7.65], [9.04, 3.45, 3.38], [9.9, 3.17, 0.43], [10.23, 10.57, 1.68], [2.39, 7.79, 3.56], [0.42, 2.74, 7.48], [4.61, 9.32, 9.41], [3.3, 7.44, 0.64], [4.44, 9.8, 1.97], [4.18, 12.63, 2.75], [0.14, 2.74, 1.27], [10.82, 12.8, 5.96], [0.77, 8.21, 5.96], [10.24, 10.07, 10.94], [0.43, 6.05, 11.11], [8.42, 8.46, 2.44], [11.95, 8.28, 9.4], [0.8, 10.2, 10.62], [7.74, 6.12, 4.21], [10.33, 5.98, 2.39], [12.11, 1.53, 3.84], [0.04, 0.16, 9.42], [7.97, 8.66, 9.42], [6.79, 11.64, 2.31], [10.6, 6.99, 11.55], [4.4, 5.29, 2.47], [4.88, 3.86, 5.22], [8.04, 5.96, 10.15], [0.51, 11.11, 4.57], [11.07, 8.66, 4.04], [8.73, 11.83, 9.29], [7.53, 3.3, 8.8], [4.74, 3.45, 8.12], [8.68, 1.46, 10.42], [0.73, 3.06, 10.95], [11.3, 10.24, 6.44], [3.09, 0.77, 8.29]], "Pb": [[3.94, 12.04, 7.02], [4.44, 1.78, 9.62], [5.29, 10.58, 3.92], [4.89, 11.78, 0.98], [7.05, 1.26, 12.19], [2.89, 5.32, 0.89], [1.67, 1.98, 12.7], [12.15, 2.26, 9.42], [7.95, 8.27, 4.63], [5.42, 8.68, 7.49], [11.38, 8.14, 6.23], [4.63, 3.17, 3.14], [8.28, 10.66, 0.8], [9.81, 9.93, 8.68], [9.0, 3.77, 10.6], [2.34, 9.06, 1.72], [8.24, 6.79, 8.15], [10.21, 12.48, 10.93], [11.48, 6.16, 9.69], [2.06, 0.17, 3.39], [7.23, 0.8, 3.42], [12.7, 4.77, 6.8], [8.38, 7.7, 11.49]]}}, "density": {"method": "The volume that VASP's r²SCAN+rVV10 gave after the learned potential's quench.", "known_error": "It was 4% from the measured density (root mean square) in 45 oxide glasses and dense films.", "g_per_cm3": 7.73}, "thermal_conductivity": {"method": "Calculated by the harmonic theory of Allen and Feldman, in r²SCAN+rVV10 without spin, by our plane-wave PAW DFT code. That relaxed the cell's atoms again at its volume, to 0.003 eV/Å, and found its force constants by perturbation theory, at 500 eV and Γ. They were interpolated to 4×4×4 wavevectors, with the long-ranged forces of the Born charges. A mode's diffusivity sums its couplings to the others by the heat flux, and we gave that sum's delta function a Gaussian's standard deviation of 0.58 meV, which is four spacings of the lower half of the modes. The modes have Bose–Einstein statistics, and the structure is frozen at every temperature. Anharmonicity, the long free paths of sound waves, any electrons' heat and a film's interfaces are left out.", "known_error": "It usually reads low, and it failed its check on films. For about 55 bulk oxide glasses at room temperature, it gave a median 0.8 of the measured value, and 0.65 to 1.1 for eight in ten. About a quarter of those were measured as diffusivities, which we multiplied by our own heat capacities. For 19 oxide and nitride films the median was 0.8 too, but that range was 0.5 to 1.6, and it predicted the changes between one laboratory's films no better than assuming none. In–Zn and In–Ga–Zn oxides read 0.45 to 0.75, and no oxide of Hf or Zr could be checked. Other temperatures are nearly unchecked, and the cold values can be much lower still, as Si₃N₄'s was at 100 K.", "at_300_k_w_per_m_k": 0.32, "along_x_y_and_z_at_300_k_w_per_m_k": [0.274, 0.394, 0.29], "by_temperature_w_per_m_k": {"100 K": 0.202, "150 K": 0.248, "200 K": 0.282, "250 K": 0.304, "300 K": 0.32, "400 K": 0.338, "500 K": 0.347, "600 K": 0.353}}, "dielectric_response": {"method": "Perturbation theory in r²SCAN+rVV10 by our DFT code, on a shifted 2×2×2 mesh, with the ions' part from the harmonic modes at Γ. One soft mode can dominate that part in a cell.", "known_error": "These weren't themselves checked against measurements. In 356 oxide cells both constants were a median 2% above those of a method in VASP, whose static constant erred by about 25% against measured oxides. That one was 1.6 to 1.8 times too high for five of nine films with much La or Zr, and only 0.4 to 0.6 of the four highest measured constants, those of Nb₂O₅, SrTa₂O₆, LaLuO₃ and a bismuth borate.", "electronic_dielectric_constant": 4.98, "static_dielectric_constant": 17.0, "mean_born_charges_e": {"Ba": 2.77, "Bi": 3.38, "O": -2.48, "Pb": 2.57}}, "run_times": ["r²SCAN+rVV10 relaxation, perturbation theory with a field and Allen–Feldman sums in our DFT code (99 atoms): 2,069 s on 16 vCPUs (AMD EPYC)."]}